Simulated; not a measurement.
{"step": "Si–H → bare Si + H in a nearby bond, in a cell of charge +1", "site": "a dangling bond on Si, backed by two O and one Si", "place": "1.4 Å into the amorphous SiO₂ from interface 1, strained Si₀.₇₅Ge₀.₂₅(110) under SiO₂", "stack": "SiO₂ on strained Si₀.₇₅Ge₀.₂₅(110)", "series": ["H that leaves one passivated site, to end in a nearby bond (at H123, a dangling bond on Si, backed by two O and one Si) in a stack of SiO₂ on strained Si₀.₇₅Ge₀.₂₅(110), by the charge", "the step X–H → bare X + H in a nearby bond, in a cell of charge +1 (X is the site's own atom), at the dangling bonds in a stack of SiO₂ on strained Si₀.₇₅Ge₀.₂₅(110)", "X–H → bare X + H in a nearby bond, in a cell of charge +1 (X is the site's own atom), at the dangling bond that H123 leaves in a stack of SiO₂ on Si(110), and in stacks of the same bonding, by the channel's share of Ge"], "model": "The clean cell has 231 atoms and is 10.9 × 11.5 Å in the plane. It repeats 19 Å of Si₀.₇₅Ge₀.₂₅ and 12 Å of amorphous SiO₂, with no vacuum. In the plane the Si₀.₇₅Ge₀.₂₅ has r²SCAN's lattice constant of Si (a = 5.444 Å). The alloy has its share of Ge in each plane, at random, but its atoms that bond to the film's anions are all Si, and so are those that bear H. Its band edges are those of a 16-atom cell, which in r²SCAN lay within 0.06 eV (about 10% of the gap) of the mean of six random 64-atom ones. The film is one small, fully bonded network of about 2.3 g/cm³, which stands in for the glass. The channel's atoms with one, two and three bonds to O number 10, 1 and 0 at interface 1, and 10, 0 and 0 at interface 2. The cell has the bonds of a model of SiO₂ on Si(110). That is one of 48 networks that were annealed by switching bonds under a model of springs, with six H atoms on chosen sorts of site. The learned potential PET-MAD relaxed the lowest, and r²SCAN chose among eight for a low energy, a clean gap, a small field in the channel and a usual density. The cell was aged until 47 anneals and pushes with PET-MAD proposed nothing that r²SCAN put 0.01 eV lower. r²SCAN then relaxed its atoms and its period. A real interface has many local structures, and this is only one.", "method": "Plane-wave PAW DFT in our DFT code, with waves that fade out about a cutoff of 510 eV and end at 561, the one k-point (¼, ¼, ¼) and 0.01 eV of Gaussian smearing. A model of springs sketched routes for this step, with its possible partners and the sides from which they meet. PET-MAD and another learned potential followed those, and proposed 3 routes. The meta-GGA r²SCAN took a single point at each one's top, and relaxed the ends of each, with all atoms free in a fixed lattice. It ran a climbing-image nudged elastic band of five inner images on 3 of them, and the one with about the lowest top is given, with a preference for the named bonds and for low ends. The screened hybrid HSE06 then relaxed that route's ends and band again. The values in the double range-separated hybrid HISS are single points on HSE06's structures. A charge's periodic images are removed by this study's own solution of Komsa and Pasquarello's model for layered dielectrics. A band edge is the bulk's in the same functional, lined up by the potential in its layer. Every functional's start, top and end were solved with a search for lower electronic states. This is one step at one site of one model, and another mechanism can be lower. The energies have no vibrations, tunnelling or temperature.", "known_errors": "Against 10 measured activation energies of H₂'s reaction with dangling bonds and of the H's loss, with zero-point terms, HSE06 was 0.35 eV off on average (16% of their size). That missed our marks, but beat predicting no change between like cases. The others' mean misses were: HISS 0.36 eV (17%), r²SCAN 0.39 eV (18%). At the Si and Ge of a channel, its barriers counted from H₂ in the gas were on average 0.33 eV too low (21%), and its energies to free an H atom 0.48 eV too high (18%). Some of the measured barriers count from H₂ dissolved in the oxide, which could move that first error by 0.1 eV (6%) either way. Those are all in Si, SiGe, SiC or SiO₂, and no other material's, passivant's or step's energy was checked. In 162 cases drawn at random, a wider search from another seed found a top over 0.1 eV lower in r²SCAN for 11, by up to 1.05 eV (65% of its barrier). In 124 cases, VASP's r²SCAN barrier on the same structures differed by 0.01 eV on average (0.9%).", "notes": ["In HSE06, HISS and r²SCAN the start has a hole in the stack's own bands, or on atoms further from the site. Its energy then may depend on this thin cell, so no barrier or reaction energy uses it."], "conventions": "The reaction energy is the end's less the start's. Each is this route's own local minimum, with the reactants or the products side by side, and their lowest form can lie well under it. Atoms keep their numbers in the clean stack, but for added ones and the site's own H, which follow those, and z runs across the layers. Each near atom is given in one periodic image, so a bond may cross the cell's edge. An IAO charge is an atom's charge in our DFT code's intrinsic atomic orbitals. This thin cell's gap is wider than the bulk's, so it can hold a carrier on atoms that it would leave in a thick layer.", "bonds_in_HSE06": {"broken": ["Si113–Si117", "Si122–H232"], "formed": ["Si113–H232", "Si117–H232"]}, "reverse_barrier_eV": {"HSE06": 0.49, "HISS": 0.6, "r²SCAN": 0.45}, "eV over the neutral passivated site alone and a hole at the valence edge of Si₀.₇₅Ge₀.₂₅": {"top": {"HSE06": 2.97, "HISS": 3.04, "r²SCAN": 3.08}, "end": {"HSE06": 2.48, "HISS": 2.44, "r²SCAN": 2.63}}, "paths": {"HSE06": {"distance_along_it_angstrom": [0.0, 0.56, 1.22, 1.89, 2.56, 3.16, 3.81], "uncorrected_energy_eV": [0.0, 0.09, 0.59, 1.95, 2.55, 2.19, 2.07], "lengths_angstrom": {"Si113–Si117": [2.34, 2.35, 2.38, 2.41, 2.58, 2.86, 2.86], "Si113–H232": [3.04, 2.85, 2.41, 1.81, 1.64, 1.6, 1.58], "Si117–H232": [3.75, 3.4, 2.86, 2.37, 1.82, 1.63, 1.64], "Si118–H232": [3.66, 3.42, 3.07, 2.87, 2.89, 2.88, 2.74], "Si122–H232": [1.47, 1.47, 1.49, 1.77, 2.21, 2.6, 3.04]}}, "r²SCAN": {"distance_along_it_angstrom": [0.0, 0.67, 1.21, 1.9, 2.53, 3.19, 3.71], "uncorrected_energy_eV": [0.0, 0.13, 0.57, 1.94, 2.64, 2.29, 2.19], "lengths_angstrom": {"Si113–Si117": [2.34, 2.36, 2.38, 2.39, 2.55, 2.83, 2.87], "Si113–H232": [3.05, 2.8, 2.43, 1.85, 1.63, 1.6, 1.59], "Si117–H232": [3.75, 3.31, 2.87, 2.31, 1.85, 1.64, 1.64], "Si118–H232": [3.65, 3.36, 3.07, 2.82, 2.81, 2.79, 2.73], "Si122–H232": [1.47, 1.48, 1.49, 1.81, 2.28, 2.71, 3.05]}}}, "hydrogen's_vibrations_in_r²SCAN": {"moving_atoms_with_all_others_held": ["H232"], "harmonic_modes_per_cm": {"start": [749, 835, 2227], "top": ["409i", 587, 1574], "end": [596, 1036, 1816]}, "zero_point_energy_to_add_eV": {"barrier": {"H": -0.102, "D": -0.072}, "reverse_barrier": {"H": -0.08, "D": -0.056}, "reaction_energy": {"H": -0.023, "D": -0.016}}}, "rates": {"about": "Estimates as (kT/h) exp(−barrier/kT), with any zero-point term above, and with no entropy or tunnelling. They are for atoms that already lie as at that end, so the supply of a reactant isn't in them. A barrier under 0.15 eV has none, nor has a path with no top between its ends, or an end that is held or that lies over a dip. The isotope ratio is from the harmonic partition functions of the modes above. An error of 0.1 eV is a factor of 18 at 125 °C, and of 6 at 400 °C.", "reverse at 125 °C": {"log10_per_second": {"HSE06": 7.7, "HISS": 6.3, "r²SCAN": 8.2}, "spread_in_decades": 1.9, "rate_over_that_with_D_for_every_moving_H": 2.1}, "reverse at 400 °C": {"log10_per_second": {"HSE06": 10.1, "HISS": 9.3, "r²SCAN": 10.4}, "spread_in_decades": 1.1, "rate_over_that_with_D_for_every_moving_H": 1.7}}, "electrons_in_HSE06": {"gap of Si₀.₇₅Ge₀.₂₅, eV": 0.9, "start": {"iao_charges": {"H232": -0.15, "Si122": 1.21, "Si113": -0.19, "Si118": 0.55}, "hirshfeld_spins": {"Ge41": 0.02, "Ge37": 0.02, "Si42": 0.01, "Si43": 0.01}}, "top": {"iao_charges": {"H232": 0.0, "Si122": 1.18, "Si113": -0.04, "Si118": 0.55}, "hirshfeld_spins": {"Si122": 0.33, "Ge105": 0.14, "Si113": 0.12, "H232": 0.05}, "localised orbitals over the valence edge of Si₀.₇₅Ge₀.₂₅": [{"eV": -0.62, "spin": "up", "filling": 1.0, "largest_shares": {"Si122": 0.2, "Ge105": 0.12, "Si113": 0.1, "H232": 0.09}}, {"eV": 0.46, "spin": "down", "filling": 0.0, "largest_shares": {"Ge105": 0.15, "H232": 0.13, "Si113": 0.11, "Si117": 0.09}}]}, "end": {"iao_charges": {"H232": -0.07, "Si122": 1.07, "Si113": 0.02, "Si118": 0.56}, "hirshfeld_spins": {"Si122": 0.55, "Si113": 0.13}, "localised orbitals over the valence edge of Si₀.₇₅Ge₀.₂₅": [{"eV": 0.93, "spin": "down", "filling": 0.0, "largest_shares": {"Si122": 0.2, "Si113": 0.15, "Ge105": 0.07, "Si95": 0.05}}]}}, "ends_in_HSE06": {"start": [{"atom": "H232", "bonds_angstrom": {"Si122": 1.473}}, {"atom": "Si122", "bonds_angstrom": {"H232": 1.473, "O228": 1.617, "O189": 1.626, "Si113": 2.339}, "bond_angles_degrees": [103.6, 107.4, 107.5, 111.3, 113.1, 113.2]}, {"atom": "Si113", "bonds_angstrom": {"Si122": 2.339, "Si117": 2.341, "Si118": 2.358, "Ge105": 2.43}, "bond_angles_degrees": [99.6, 100.1, 103.8, 107.9, 118.6, 128.0]}, {"atom": "Si118", "bonds_angstrom": {"O193": 1.647, "Si107": 2.33, "Si109": 2.342, "Si113": 2.358}, "bond_angles_degrees": [103.3, 107.7, 109.2, 109.8, 112.7, 114.0]}], "end": [{"atom": "H232", "bonds_angstrom": {"Si113": 1.584, "Si117": 1.643}, "bond_angles_degrees": [124.9]}, {"atom": "Si122", "bonds_angstrom": {"O228": 1.615, "O189": 1.619, "Si113": 2.356}, "bond_angles_degrees": [103.8, 113.3, 116.1]}, {"atom": "Si113", "bonds_angstrom": {"H232": 1.584, "Si122": 2.356, "Si118": 2.368, "Ge105": 2.433}, "bond_angles_degrees": [85.1, 99.2, 101.8, 110.4, 113.2, 135.3]}, {"atom": "Si118", "bonds_angstrom": {"O193": 1.641, "Si109": 2.325, "Si107": 2.334, "Si113": 2.368}, "bond_angles_degrees": [103.8, 106.0, 107.4, 108.4, 113.4, 117.2]}]}, "near_atoms_in_HSE06_angstrom": {"start": {"H232": [0.22, 0.65, 2.07], "Si113": [1.02, 0.66, -0.86], "Si117": [-0.11, -1.37, -1.07], "Si122": [1.54, 0.62, 1.42], "O205": [-1.04, -1.81, 0.23], "Si118": [-0.22, 2.67, -0.94], "O189": [2.28, -0.76, 1.88], "O193": [-1.1, 2.81, 0.44], "Ge106": [-1.56, -1.26, -2.92], "O228": [2.34, 1.95, 1.87], "Si119": [1.45, -3.11, -1.04], "Ge105": [2.56, 0.66, -2.75], "Si157": [3.17, -1.97, 1.32], "O202": [-0.45, -1.15, 3.9], "Si108": [-2.94, 0.71, -2.72], "O175": [-2.64, -0.09, 3.18], "Si107": [-1.55, 2.6, -2.85], "O207": [-2.98, 2.41, 2.18], "Si155": [-2.21, 3.56, 1.35], "O226": [4.37, -1.34, 0.44], "Si130": [-1.53, -0.03, 4.38], "Si154": [3.03, 3.35, 1.46], "Si109": [1.23, 4.5, -0.86], "O197": [2.12, 4.28, 0.5], "O163": [-1.21, 1.56, 4.55], "O170": [-3.19, 4.42, 0.41], "Si102": [-2.88, 4.52, -2.86]}, "top, those over 0.1 Å from the start": {"H232": [0.0, 0.0, 0.0], "Si113": [1.11, 0.77, -0.94], "Si117": [-0.17, -1.48, -1.05], "Si122": [1.72, 0.64, 1.24], "O205": [-1.15, -1.93, 0.17], "O228": [2.26, 1.97, 1.93], "Ge105": [2.6, 0.63, -2.93]}, "end, those over 0.1 Å from the start": {"H232": [-0.15, 0.06, -1.03], "Si113": [1.19, 0.88, -0.87], "Si117": [-0.23, -1.58, -1.16], "O205": [-1.09, -1.89, 0.18], "Si118": [-0.21, 2.79, -0.95], "Ge106": [-1.63, -1.27, -3.01], "Ge105": [2.58, 0.64, -2.85]}}, "other_routes_in_r²SCAN": ["It came to the given one's energies again.", "Its top lies 0.00 eV over the given one's."], "run_times": ["r²SCAN relaxation in our DFT code (231 atoms): 51 s on 16 vCPUs (AMD EPYC).", "r²SCAN single point with a search for lower states in our DFT code (231 atoms): 155 s on 16 vCPUs (AMD EPYC).", "sketches of the reaction's routes from a model of springs: 3 s on 2 vCPUs (AMD EPYC).", "searches for saddles and their ends with a learned potential, and not DFT (231 atoms): 52 s on one shared H100.", "r²SCAN single point in our DFT code, 3 runs (231 atoms): 73 to 125 s each on 16 vCPUs (AMD EPYC, Intel Xeon, Intel Xeon 6975P-C).", "r²SCAN relaxation of a reaction's end in our DFT code, 6 runs (231 atoms): 135 to 500 s each on 16 vCPUs (AMD EPYC 9755, AMD EPYC 9R45, Intel Xeon).", "search of the reaction's routes with the learned potential PET-MAD (231 atoms): 657 s on 16 vCPUs (AMD EPYC).", "r²SCAN elastic band in our DFT code, 3 runs (231 atoms): 1,383 to 4,004 s each on 32 vCPUs (Intel Xeon).", "r²SCAN single point with a search for lower states in our DFT code, 3 runs (231 atoms): 13 to 15 s each on one H100.", "HSE06 relaxation in our DFT code (231 atoms): 279 s on 16 vCPUs (AMD EPYC).", "HSE06 single point with a search for lower states in our DFT code (231 atoms): 31 s on one H200.", "HSE06 relaxation of a reaction's end in our DFT code, 2 runs (231 atoms): 20 to 22 s each on one H100.", "HSE06 elastic band in our DFT code (231 atoms): 223 s on one H100.", "HSE06 single point with a search for lower states in our DFT code, 3 runs (231 atoms): 36 to 40 s each on one H100.", "HISS single point with a search for lower states in our DFT code, 3 runs (231 atoms): 47 to 56 s each on one H100.", "HISS single point with a search for lower states in our DFT code (231 atoms): 48 s on one H200.", "r²SCAN displacements of hydrogen in our DFT code, 3 runs (231 atoms): 421 to 1,563 s each on 16 vCPUs (Intel Xeon)."]}